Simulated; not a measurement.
{"formula": "InTaO4", "space_group": "Cmmm", "property": "electronic permittivity and Born charges", "method": {"name": "HSE06 perturbation theory, with the ions held, on the structure from r²SCAN", "program": "dft", "known_error": "In our tests of HSE06 on 19 crystals without moments, the electronic permittivity was typically 2% from the measured one, and at worst 35% too low."}, "notes": ["The indices and the reflectance, at normal incidence, hold well below the gap and above the vibrations, and the polarisability is by Clausius and Mossotti's relation. A single permittivity is a mean over directions, and the single index and the reflectance follow from the mean electronic permittivity. The principal indices are listed lowest first, and the birefringence is their spread.", "Tensors have x along a and y in the plane of a and b, and a Born tensor is that of the atom at its site's listed position, with a row for each direction of the field. An element's sites are numbered in the structure's order.", "The structure's stability wasn't tested in HSE06.", "The values leave out spin–orbit coupling.", "The remaining notes are on the crystal's structure and ground state.", "In a wide-gap oxide of Ti, V, Nb, Ta, Mo or W, the gap in r²SCAN is typically 0 to 15% below the measured edge of absorption, by our tests."], "caution": "The crystal's structure or ground state is in some doubt; see the notes after the results.", "values": {"electronic_permittivity": 4.3, "refractive_index": 2.07, "principal_refractive_indices": [1.905, 2.129, 2.177], "birefringence": 0.272, "reflectance_below_the_gap": 0.122, "electronic_polarisability_Å3_per_formula_unit": 9.27, "electronic_permittivity_tensor": [[4.53, 0, 0], [0, 3.63, 0], [0, 0, 4.74]], "born_charges_e": [{"site": "In", "mean": 3.85, "tensor": [[4.13, 0, 0], [0, 3.98, 0], [0, 0, 3.45]]}, {"site": "Ta", "mean": 6.65, "tensor": [[7.25, 0, 0], [0, 4.31, 0], [0, 0, 8.39]]}, {"site": "O1", "mean": -2.57, "tensor": [[-4.41, 0, 0], [0, -1.25, 0], [0, 0, -2.05]]}, {"site": "O2", "mean": -2.68, "tensor": [[-1.28, 0, 0], [0, -2.9, 0], [0, 0, -3.87]]}]}, "structure": {"cell": {"a": 6.754, "b": 6.981, "c": 3.144}, "sites": [["In", "2a", 0, 0, 0], ["Ta", "2c", 0.5, 0, 0.5], ["O", "4h", 0.2104, 0, 0.5], ["O", "4i", 0, 0.3185, 0]], "relaxed_in": "r²SCAN", "starting_structure": "a calculated one from the Alexandria database"}, "ground_state": {"method": "r²SCAN", "program": "dft", "energy_above_hull_meV_per_atom": 52, "magnetic_order": "none"}, "notes_on_the_results": {"notes": ["The remaining notes are on the crystal's structure and ground state.", "The crystal lies 52 meV per atom above another structure of this formula, a measured one (COD 4329321) in space group P2/c."]}, "run_times": {"this_property": ["HSE06 single point (6 atoms, 45 k-points): 3 s on 16 vCPUs (AMD EPYC).", "HSE06 DFPT permittivity and Born charges with their ground state (6 atoms, 45 k-points, further k-points of its own for the field's response): 31 s on 16 vCPUs (Intel Xeon).", "Together these used 9.1 vCPU-minutes."]}}